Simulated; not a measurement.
{"material": "amorphous Hf₉₂Si₈ oxide", "nominal_atomic_percent": {"Hf": 30.67, "O": 66.67, "Si": 2.67}, "how_its_cells_were_made": "The learned potential PET-MAD-S 1.6 cooled 6 melts of about 100 atoms (starting temperature 4100 to 4500 K) at 90 to 99 K/ps, with its pressure corrected to DFT's, to 45% of their starting temperature, and then to 300 K in a few ps. VASP, in r²SCAN+rVV10 without spin, then relaxed each glass's atoms and volume at 0 K. Springs kept the hot anions from pairing. So fast a quench leaves more disorder than a real glass has, and the composition may really crystallise or unmix.", "cell": "Number 3 of 6. One cell's values scatter about the glass's.", "atoms_in_the_cell": {"Hf": 30, "O": 66, "Si": 3}, "structure": {"method": "A learned potential's quench, last relaxed in r²SCAN+rVV10 by our DFT code.", "cubic_cell_side_angstrom": 10.707, "positions_angstrom": {"Hf": [[3.38, 8.08, 10.7], [1.24, 5.72, 9.44], [7.83, 1.62, 1.5], [0.69, 10.47, 9.53], [10.53, 8.26, 7.13], [8.5, 2.83, 4.73], [0.08, 0.81, 5.74], [6.53, 9.99, 9.53], [10.0, 4.58, 6.98], [0.53, 6.02, 1.76], [3.15, 2.67, 10.31], [3.19, 1.21, 4.75], [10.09, 2.82, 9.88], [2.3, 3.42, 7.05], [8.57, 6.5, 4.15], [3.04, 9.06, 7.41], [4.89, 10.57, 1.61], [2.53, 9.12, 3.6], [0.43, 1.13, 2.33], [1.46, 6.5, 4.84], [3.21, 3.82, 3.01], [5.26, 6.88, 3.41], [8.62, 7.44, 9.58], [6.9, 3.94, 9.05], [7.32, 9.92, 3.74], [6.62, 7.42, 6.95], [9.54, 8.96, 1.53], [7.82, 4.88, 1.44], [4.29, 5.83, 8.32], [5.11, 3.58, 5.31]], "O": [[0.27, 4.62, 0.2], [9.49, 5.45, 2.65], [10.24, 7.03, 5.35], [3.34, 7.41, 4.28], [8.82, 0.03, 2.39], [2.04, 2.19, 2.69], [7.64, 10.66, 7.96], [0.37, 10.16, 0.97], [0.6, 3.64, 8.32], [9.95, 1.04, 9.09], [7.96, 3.15, 0.01], [1.79, 6.79, 0.38], [9.87, 2.54, 6.31], [1.14, 10.62, 4.09], [6.98, 9.25, 5.77], [10.3, 8.75, 9.14], [9.01, 4.75, 5.2], [3.46, 2.05, 8.39], [1.04, 10.04, 7.46], [4.88, 10.5, 8.17], [6.61, 0.66, 0.25], [7.89, 0.77, 5.22], [3.75, 0.02, 3.28], [6.94, 3.32, 5.79], [4.67, 1.62, 6.18], [2.83, 3.32, 5.05], [4.61, 7.65, 7.22], [9.53, 9.89, 6.24], [5.89, 4.47, 1.4], [6.34, 5.57, 7.84], [4.32, 6.46, 1.74], [1.64, 5.14, 3.26], [6.1, 2.23, 8.35], [5.0, 4.21, 9.84], [8.7, 8.42, 3.36], [1.71, 7.84, 6.36], [8.58, 7.54, 7.41], [3.31, 4.27, 0.96], [7.86, 3.19, 2.81], [4.67, 6.51, 10.19], [1.36, 1.81, 10.34], [1.21, 4.99, 6.23], [6.74, 6.66, 5.08], [2.63, 7.12, 8.69], [4.59, 2.45, 3.69], [4.64, 5.03, 4.01], [8.18, 9.1, 0.08], [1.77, 1.57, 6.32], [6.41, 0.71, 2.77], [8.82, 3.9, 8.44], [0.91, 7.7, 3.08], [5.78, 8.87, 3.05], [10.17, 1.75, 3.97], [9.84, 7.18, 0.67], [5.08, 9.24, 0.07], [4.04, 1.36, 0.65], [3.08, 9.09, 1.68], [4.11, 4.42, 6.87], [6.77, 8.09, 8.94], [7.12, 6.35, 2.63], [2.74, 4.53, 8.94], [7.78, 5.71, 10.28], [10.44, 6.28, 8.26], [9.87, 2.08, 1.14], [3.24, 9.97, 5.64], [2.59, 9.56, 9.48]], "Si": [[7.95, 10.38, 6.45], [4.85, 1.38, 7.79], [4.7, 5.23, 0.59]]}}, "density": {"method": "The volume that VASP's r²SCAN+rVV10 gave after the learned potential's quench.", "known_error": "It was 4% from the measured density (root mean square) in 45 oxide glasses and dense films.", "g_per_cm3": 8.79}, "thermal_conductivity": {"method": "Calculated by the harmonic theory of Allen and Feldman, in r²SCAN+rVV10 without spin, by our plane-wave PAW DFT code. That relaxed the cell's atoms again at its volume, to 0.003 eV/Å, and found its force constants by perturbation theory, at 500 eV and Γ. They were interpolated to 4×4×4 wavevectors, with the long-ranged forces of the Born charges. A mode's diffusivity sums its couplings to the others by the heat flux, and we gave that sum's delta function a Gaussian's standard deviation of 1.1 meV, which is four spacings of the lower half of the modes. The modes have Bose–Einstein statistics, and the structure is frozen at every temperature. Anharmonicity, the long free paths of sound waves, any electrons' heat and a film's interfaces are left out.", "known_error": "It usually reads low, and it failed its check on films. For about 55 bulk oxide glasses at room temperature, it gave a median 0.8 of the measured value, and 0.65 to 1.1 for eight in ten. About a quarter of those were measured as diffusivities, which we multiplied by our own heat capacities. For 19 oxide and nitride films the median was 0.8 too, but that range was 0.5 to 1.6, and it predicted the changes between one laboratory's films no better than assuming none. In–Zn and In–Ga–Zn oxides read 0.45 to 0.75, and no oxide of Hf or Zr could be checked. Other temperatures are nearly unchecked, and the cold values can be much lower still, as Si₃N₄'s was at 100 K.", "at_300_k_w_per_m_k": 0.804, "along_x_y_and_z_at_300_k_w_per_m_k": [0.767, 0.807, 0.838], "by_temperature_w_per_m_k": {"100 K": 0.401, "150 K": 0.549, "200 K": 0.661, "250 K": 0.744, "300 K": 0.804, "400 K": 0.881, "500 K": 0.924, "600 K": 0.95}}, "dielectric_response": {"method": "Perturbation theory in r²SCAN+rVV10 by our DFT code, on a shifted 2×2×2 mesh, with the ions' part from the harmonic modes at Γ. One soft mode can dominate that part in a cell.", "known_error": "These weren't themselves checked against measurements. In 356 oxide cells both constants were a median 2% above those of a method in VASP, whose static constant erred by about 25% against measured oxides. That one was 1.6 to 1.8 times too high for five of nine films with much La or Zr, and only 0.4 to 0.6 of the four highest measured constants, those of Nb₂O₅, SrTa₂O₆, LaLuO₃ and a bismuth borate.", "electronic_dielectric_constant": 4.19, "static_dielectric_constant": 19.0, "mean_born_charges_e": {"Hf": 5.03, "O": -2.45, "Si": 3.59}}, "run_times": ["r²SCAN+rVV10 relaxation, perturbation theory with a field and Allen–Feldman sums in our DFT code (99 atoms): 833 s on 16 vCPUs (AMD EPYC)."]}